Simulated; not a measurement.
{"formula": "Co2Ge3S3", "space_group": "R-3", "property": "point defect", "of": {"defect": "Cl on S's site", "site": ["S", "18f", 0.0538, 0.4529, 0.1002]}, "method": {"name": "HSE06 supercell at one k-point, with the atoms held where r²SCAN left them after a search in PBEsol, and corrected for its size", "program": "VASP 6.6.1, with our DFT code for the band gap and the permittivities, and pydefect 0.10.1 for the correction", "known_error": "Twenty donors' levels were 0.13 eV from measured ones on average, but the eight deeper than 0.1 eV were 0.3 off and the worst 1.2."}, "notes": ["Only the nearest neighbours are listed, so longer bonds may be left out.", "HSE06 may make the gap of a non-magnetic compound of Co far too wide, as it does pyrite's by over 1 eV, so levels may lie nearer one edge or both than is given."], "caution": "Some of these results are doubtful; see the notes after them.", "structure": {"cell": {"a": 11.304, "c": 13.877}, "sites": [["Co", "6c", 0, 0, 0.2447], ["Co", "18f", 0.0004, 0.4981, 0.7563], ["Ge", "18f", 0.0109, 0.8376, 0.3396], ["Ge", "18f", 0.0602, 0.4557, 0.6057], ["S", "18f", 0.0189, 0.8381, 0.8345], ["S", "18f", 0.0538, 0.4529, 0.1002]], "relaxed_in": "r²SCAN", "starting_structure": "a calculated one from the Materials Project"}, "values": {"host_band_gap_eV": 1.19}, "ground_state": {"method": "r²SCAN", "program": "our DFT code", "energy_above_hull_meV_per_atom": 0, "magnetic_order": "none"}, "notes_on_the_results": {"notes": ["Charges from +1 to −1 were calculated, in a supercell of 64 atoms whose images lie 11.3 Å apart. There, at one mean-value k-point, away from Γ, VASP relaxed eleven defect structures with PBEsol, and then, with r²SCAN, the best at each charge that the defect held. A relaxation stops, often at its first step in the second functional, once it is predicted to gain under 4 meV more in the first or 8 meV in the second, and that gain is counted. One that runs out of steps may have up to 50 meV left. The size correction (after Kumagai and Oba) uses a static permittivity of 22. Of two sites it is on the one that is lowest at a charge of +1, by 0.01 eV in PBEsol. Its other charges were started only there, and on another site its levels may differ.", "VASP then ran HSE06 on two of the defect's structures and on the perfect cell, with the atoms held. Those are the states that were stable in r²SCAN or might become so, and the hybrid hasn't tested any other charge. The valence-band top is the perfect cell's highest level, moved by r²SCAN's step from its k-point to the true top, and the gap of 1.2 eV is HSE06's by our DFT code.", "In a hybrid, at least one of this crystal's defects came out stable throughout the gap with its spin spread over many atoms. So the host's own atoms probably take moments in any cell that has spin, which then lies far too low beside those that were run without it. No charge or level here is settled.", "A carrier is widely spread in the hybrid. In so small a cell its exchange with itself and the size correction then make its level too deep, so that isn't settled.", "As the Fermi level rises through the gap, the defect's charge seems to go from +1 to 0. (+1/0) isn't settled, and came out 0.90 eV above the valence-band top and 0.29 eV below the conduction-band bottom. No negative state was found to be stable in the gap.", "Counting from the valence-band top, the study from r²SCAN's energies, in the same gap, has (+1/0) shallow, about 0.048 eV from the conduction-band bottom by a hydrogen-like model.", "At a charge of +1, it has 2 Co at 2.26 to 2.30 Å and 1 Ge at 2.51 Å, where S had 2 Co at 2.23 to 2.26 Å and 2 Ge at 2.38 to 2.56 Å (of which 1 Ge is now 2.88 Å away). At a charge of 0, with one unpaired electron and 52% of the atoms' spin on two Co, it has 2 Co at 2.27 to 2.30 Å and 1 Ge at 2.52 Å, where S had 2 Co at 2.23 to 2.26 Å and 2 Ge at 2.38 to 2.56 Å (of which 1 Ge is now 2.90 Å away).", "At a charge of 0 a carrier has a wide orbital, which in so small a cell gains up to 0.13 eV too much by exchange with itself, so it may be bound that much less.", "At a charge of −1 the extra electrons spread widely from each of the search's usual starting structures that settled in PBEsol, whose conduction band lies too low. So four distorted starting structures were relaxed again at a k-point where that band lies 0.08 eV higher. None gave a settled structure with those electrons localised in the gap. A DX centre isn't ruled out.", "The remaining notes are on the crystal's structure and ground state.", "At its size, the gap in r²SCAN is typically 20 to 40% too narrow, by our tests, and can be under half the real one."]}, "run_times": {"this_property": ["Our DFT code, r²SCAN single point (32 atoms, 3×3×3 k-mesh): 19 s on 4 vCPUs (Intel Xeon 6975P-C).", "Our DFT code, HSE06 single point with band energies (32 atoms, 32 k-points, bands at 1 k-point): 2.2 min on 32 vCPUs (AMD EPYC).", "Our DFT code, HSE06 single point (32 atoms, 32 k-points): 4.6 min on 16 vCPUs (AMD EPYC).", "Our DFT code, r²SCAN single point with band energies (32 atoms, 54 k-points, bands at 4 k-points): 10 s on 16 vCPUs (AMD EPYC).", "Our DFT code, r²SCAN DFPT Γ-point phonons, permittivity and Born charges with their ground state (32 atoms, 54 k-points, further k-points of its own for the field's response): 10 s on one H100 GPU.", "pydefect, finite-size charge corrections, 11 runs: 1 to 2 s each on 4 vCPUs, summing to 19 s.", "Its runs, timed or not, include those on the perfect crystal, and the semilocal search for the defect's structures."]}}